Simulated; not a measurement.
{"formula": "Na3Bi2NpS6", "space_group": "C2/m", "property": "Bader charges", "method": {"name": "r²SCAN, with Bader's analysis of the density", "program": "our DFT code", "known_error": "In our tests on over 100 crystals, our DFT code's and VASP's mean charges of an element differed by 0.01 e in the median, and by about 0.3 e at most, in perchlorates, where our DFT code's match a calculation with all the electrons."}, "notes": ["A Bader charge is not an oxidation state: in a salt it's usually smaller, and in an alloy it also counts how the atoms share the space.", "Our own script averages the atoms' charges, and gives any maximum of the density on a bond between two like atoms of a non-metal or metalloid to those atoms.", "The values leave out spin–orbit coupling.", "The remaining notes are on the crystal's structure and ground state.", "A partly filled 5f shell has several states in r²SCAN, and a calculation can end in one that is up to 0.1 eV per atom above the lowest, with another gap and another ranking of the magnetic orders.", "The ground state's moments on neptunium are the spins alone, without the orbital moments that spin–orbit coupling brings. The real moments on neptunium, and their order, may be quite different, or they may vanish.", "r²SCAN puts the filled 5f levels of neptunium too high and the empty ones too low, so the real gap may be much wider than r²SCAN's.", "The ground state's two gaps alone don't show whether spin–orbit coupling has inverted the bands.", "With spin–orbit coupling a gap in r²SCAN is usually too narrow, unless the bands are inverted, so it needn't be nearer the real one than the gap without.", "r²SCAN can choose the wrong magnetic order, or give one to a crystal that really has none."], "caution": "The crystal's structure or ground state is in some doubt; see the notes after the results.", "values": {"mean_charges_e": {"Na": 0.87, "Bi": 1.37, "Np": 1.89, "S": -1.2}, "mean_basin_volumes_Å3": {"Na": 9.5, "Bi": 21.8, "Np": 21.1, "S": 32.4}}, "structure": {"cell": {"a": 7.035, "b": 12.183, "c": 7.113, "beta": 109.21}, "sites": [["Na", "2a", 0, 0, 0], ["Na", "4g", 0, 0.33, 0], ["Bi", "4h", 0, 0.1664, 0.5], ["Np", "2d", 0, 0.5, 0.5], ["S", "4i", 0.2469, 0, 0.7381], ["S", "8j", 0.2452, 0.3339, 0.7374]], "relaxed_in": "r²SCAN", "starting_structure": "a calculated one from the Alexandria database"}, "ground_state": {"method": "r²SCAN", "program": "our DFT code", "energy_above_hull_meV_per_atom": 2, "magnetic_order": "antiferromagnetic", "kind_of_order_is_decided_in_this_method": false}, "notes_on_the_results": {"notes": ["The remaining notes are on the crystal's structure and ground state.", "Its orders lie further apart than couplings of spins could put them, mostly by their fillings of the 5f orbitals, so the order is in doubt."]}, "run_times": {"this_property": ["Our DFT code, r²SCAN single point with Bader charges (24 atoms, 80 k-points, spin-polarised): 7.0 min on 16 vCPUs (Intel Xeon)."]}}